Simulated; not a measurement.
{"formula": "CsCuBeS2", "space_group": "Cmme", "property": "band gap", "method": {"name": "HSE06, without phonons or spin–orbit coupling, but for the values that name the coupling", "program": "dft", "known_error": "In our tests on 80 compounds of Cu or Ag, HSE06 missed the measured gap by 0.35 eV on average, and was usually too narrow."}, "notes": ["Coordinates of k are in the reciprocal axes of the conventional cell."], "structure": {"cell": {"a": 5.564, "b": 13.441, "c": 6.01}, "sites": [["Cs", "4g", 0, 0.25, 0.2377], ["Cu", "4c", 0, 0, 0], ["Be", "4b", 0.25, 0, 0.5], ["S", "8m", 0, 0.0854, 0.6948]], "relaxed_in": "r²SCAN", "starting_structure": "a calculated one, made by putting other elements into a structure from the Materials Project or the Crystallography Open Database and relaxing it with the learned potential PET-OMat"}, "values": {"band_gap_eV": 2.86, "gap_type": "indirect, but nearly direct", "valence_top_at": "Γ", "conduction_bottom_at": "zone-boundary point k = (0, 1, 0)", "least_direct_gap_eV": 2.88, "least_direct_gap_at": "zone-boundary point k = (0, 1, 0)", "band_gap_with_spin_orbit_eV": 2.85}, "ground_state": {"method": "r²SCAN", "program": "dft", "energy_above_hull_meV_per_atom": 17, "band_gap_eV": 1.99, "magnetic_order": "none"}, "notes_on_the_results": {"notes": ["The gap with spin–orbit coupling is HSE06's, less the 0.01 eV that the coupling takes from the gap in r²SCAN on this structure."]}, "run_times": {"this_property": ["HSE06 single point with band energies (10 atoms, 48 k-points, bands at 1 k-point): 9 s on 16 vCPUs (AMD EPYC).", "r²SCAN+SOC single point with band energies (10 atoms, 48 k-points, with a search for the band edges over many further k-points): 10 s on 16 vCPUs (AMD EPYC).", "Together these used 5.1 vCPU-minutes.", "Of these, the runs added for a study of the band edges with spin–orbit coupling (methods run: r²SCAN+SOC) used 2.7 vCPU-minutes.", "A calculation may also rest on runs that weren't added for it."]}}